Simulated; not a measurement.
{"formula": "Ba2MgSb2", "space_group": "Cmc2_1", "property": "refractive index and optical absorption", "method": {"name": "r²SCAN+rVV10 by independent particles, moved to HSE06's gap, without excitons, local fields, phonons or spin–orbit coupling", "program": "dft", "known_error": "In our tests on 54 crystals with direct gaps over 1.2 eV, it missed the refractive index measured below the gap by 3% on average, while Abbe numbers were about a quarter too high, and absorption near the edge was often only half the measured."}, "notes": ["If p, d or f levels of Sb form a band edge, spin–orbit coupling mixes them, which can brighten a weak or forbidden transition, though not one that parity forbids, and can shrink the spread between polarisations.", "The onsets share the error of HSE06's gap. In our tests on 150 semiconductors to which it gave 1 to 4 eV, HSE06 missed the measured gap by 0.3 eV on average, and was up to about 1 eV too narrow in ionic ones.", "Coordinates of k are in the reciprocal axes of the conventional cell.", "The remaining notes are on the crystal's structure and ground state.", "Without spin–orbit coupling, a narrow gap in r²SCAN+rVV10 of a compound of Sb, Te, Hg or Tl can be too wide as well as too narrow.", "With spin–orbit coupling a gap in r²SCAN+rVV10 is usually too narrow, so it needn't be nearer the real one than the gap without."], "caution": "Some of these results are doubtful; see the notes after them.", "structure": {"cell": {"a": 4.901, "b": 18.34, "c": 8.477}, "sites": [["Ba", "4a", 0, 0.0351, 0], ["Ba", "4a", 0, 0.2049, 0.3244], ["Mg", "4a", 0, 0.408, 0.1448], ["Sb", "4a", 0, 0.1673, 0.7211], ["Sb", "4a", 0, 0.4393, 0.7956]], "relaxed_in": "r²SCAN+rVV10", "starting_structure": "a calculated one from the Open Quantum Materials Database"}, "values": {"refractive_index_at_long_wavelengths": 2.96, "electronic_permittivity": 8.78, "refractive_index_at_589_nm": 3.91, "refractive_index_at_589_nm_by_polarisation": {"along a": 4.0, "along b": 3.78, "along c": 3.94}, "birefringence_at_long_wavelengths": 0.058, "birefringence_at_589_nm": 0.221, "abbe_number": null, "onset_of_direct_absorption_at_1_per_μm_eV": 1.49, "onset_above_band_gap_eV": 0.29, "onset_of_direct_absorption_at_10_per_μm_eV": 2.14, "direct_absorption_at_589_nm_per_μm": 8.5, "efficiency_of_an_ideal_solar_cell_0.5_μm_thick_by_direct_absorption_percent": 23.3}, "ground_state": {"method": "r²SCAN+rVV10", "program": "dft", "energy_above_hull_meV_per_atom": 5, "magnetic_order": "none"}, "notes_on_the_results": {"notes": ["Every transition is moved up by 0.23 eV, which makes the least direct gap 1.47 eV, as in HSE06. The band gap in HSE06 is 1.20 eV, and without phonons nothing is absorbed between the two.", "The transition across r²SCAN+rVV10's least direct gap, at a point near k = (0.02, 0.94, 0), is weak: its Kane energy 2|p|²/m is 0.49 eV, as a mean over polarisations (1.1 along a, 0.00 along b and 0.36 along c). The first transition at that point whose mean Kane energy is 1 eV or more lies 0.65 eV higher.", "Some polarisation reaches 1 per μm at 1.47 eV, and at 1.67 eV all of them do, a spread of 0.19 eV. By axis, it is first reached at 1.47 eV along a, 1.67 eV along b and 1.54 eV along c.", "Up to 8 eV, the mean ε₂, smoothed by 0.1 eV, has a peak of 14 at 3.6 eV.", "Light of 589 nm lies above the direct gap, so the index there is the real part of a complex one, which we haven't tested and which can change fast with the wavelength. The mean index rises by 0.1998 from 656 to 486 nm, for an Abbe number of 14.6, which doesn't count, since the crystal absorbs at or near those wavelengths.", "Sunlight (AM1.5G) offers 40.0 mA/cm² above the band gap of 1.20 eV, of which a film 500 nm thick on a mirror, with no reflection at its front, absorbs 28.2 by direct transitions. With only the radiative loss of a perfect absorber with that gap, a film's efficiency would be 23.3%.", "Spin–orbit coupling, which is left out, narrows the least direct gap by 0.18 eV, and may move the onsets by as much. The absorption at 589 nm could then be much stronger.", "The remaining notes are on the crystal's structure and ground state.", "The crystal lies 5 meV per atom above another structure of this formula, one built by analogy with a form of Ba₂ZnSb₂, in space group Ibam."]}, "run_times": {"this_property": ["HSE06 single point with band energies (10 atoms, 48 k-points, bands at 3 k-points): 50 s on 16 vCPUs (AMD EPYC).", "r²SCAN+rVV10 single point with independent-particle optics, 2 runs (10 atoms, 120 k-points): 78 s (1 k-point for the optics, 38 empty bands) and 17 min (85 empty bands, k·p interpolation between the k-points) on 4 vCPUs (AMD EPYC).", "Together these used 85 vCPU-minutes."]}}